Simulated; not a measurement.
{"material": "amorphous Zr₈₃Hf₁₇ oxide", "family": "amorphous high-κ oxides", "design": {"base": "Zr", "second": "Hf", "second_percent": 17, "third": null, "third_percent": 0, "fourth": null, "fourth_percent": 0, "nitrogen": 0}, "nominal_atomic_percent": {"Hf": 5.67, "O": 66.67, "Zr": 27.67}, "method": "The learned potential PET-MAD-S 1.6 cooled 6 melts of about 101 atoms (starting temperature 3600 to 4400 K) at 80 to 290 K/ps, with its pressure corrected to DFT's, to 45% of their starting temperature, and then to 300 K in a few ps. r²SCAN+rVV10 then relaxed each glass's atoms and volume at 0 K. Springs kept the hot anions from pairing. So fast a quench leaves more disorder than a real glass has, and the composition may really crystallise or unmix. VASP then calculated the cells in r²SCAN+rVV10 at one k-point, without spin. A cell counts as relaxed if no force is over 0.15 eV/Å. A learned potential proposes how the ions follow a strain or a field, and directions in which it slides are pinned. That can leave one cell's modulus a fifth too high. The moduli are Voigt's averages, an upper bound. Neighbours are counted within 1.32 times the cation's usual distance to its three nearest anions, and their means are over the cations. The mean bond length averages each kind of bond's median. The formation energy is from the elements' crystals and molecules, whose runs had their own cutoff and k-meshes, with no correction. The electrons' responses are plain r²SCAN's. The spectrum is of independent electrons on a finer mesh, with the empty bands raised by HSE06's shift. Tauc's line is fitted where α is 30,000 to 200,000 per cm, and no gap is given where it ends well below the cells' lowest transitions. The index is at 633 nm, from ε∞ in a finite field, with that spectrum's dispersion.", "check_against_measurements": {"summary": "Against measurements on dense films and bulk glasses of oxides and oxynitrides, this method's mean error, and its root-mean-square error in a change, were: density 1% low and 5% (45 cases); Young's modulus 18% low and 21% (29 cases); index 1% high and 3% (34 cases); dielectric constant κ 3% low and 37% (76 cases); Tauc gap 13% low and 23% (31 cases, and 1 with no value). Over amorphous materials of all sorts, they were 1% high and 2% for 50 bond lengths, and 1% high and 13% for 53 coordination numbers. No formation energy or thermal conductivity was compared.", "properties": {"density": {"bar": "met", "least_change_taken_as_resolved": "12%"}, "Young's modulus": {"bar": "missed, with an error in a change of 21% (23% among films), against a bar of 11% and 64% for predicting no change", "least_change_taken_as_resolved": "26%"}, "refractive index": {"bar": "missed, with an error in a change of 4.1% among films, against a bar of 3.5% and 19% for predicting no change", "least_change_taken_as_resolved": "7%"}, "dielectric constant κ": {"bar": "missed, with an error in a change of 37% (45% among films), against a bar of 15% and 90% for predicting no change", "least_change_taken_as_resolved": "57%"}, "Tauc gap": {"bar": "missed, with an error in a change of 23%, against a bar of 9% and 39% for predicting no change", "least_change_taken_as_resolved": "26%"}, "mean bond length": {"bar": "missed, with an error in a change of 2.7% among films, against a bar of 2% and 22% for predicting no change", "least_change_taken_as_resolved": "4%"}, "mean coordination number": {"bar": "missed, with an error in a change of 13% (15% among films), against a bar of 10% and 69% for predicting no change", "least_change_taken_as_resolved": "17%"}}}, "known_limit": "In the comparison with measurements, five of nine films with much La or Zr had a calculated κ of 1.6 to 1.8 times the measured one, though two of LaLuO₃ had a third too little. So a rise in κ that comes from adding either may not be real.", "density_g_per_cm3": {"mean": 6.093, "standard_error": 0.056, "cells": 6}, "youngs_modulus_gpa": {"mean": 143.19, "standard_error": 2.373, "cells": 6}, "refractive_index": {"mean": 2.175, "standard_error": 0.011, "cells": 4}, "static_dielectric_constant": {"mean": 22.803, "standard_error": 1.173, "cells": 4}, "tauc_gap_ev": {"mean": 5.169, "standard_error": 0.053, "cells": 4}, "mean_coordination": {"mean": 6.495, "standard_error": 0.068, "cells": 6}, "mean_bond_length_angstrom": {"mean": 2.124, "standard_error": 0.003, "cells": 6}, "formation_energy_ev_per_atom": {"mean": -3.67, "standard_error": 0.003, "cells": 6}, "reuss_lower_bound_on_youngs_modulus_gpa": 134.861, "neighbours": {"Hf": {"O": {"number": 6.471, "median_distance_angstrom": 2.102}}, "O": {"Hf": {"number": 0.545, "median_distance_angstrom": 2.102}, "Zr": {"number": 2.703, "median_distance_angstrom": 2.128}}, "Zr": {"O": {"number": 6.5, "median_distance_angstrom": 2.128}}}, "spectrum": {"note": "Near and below the gap it includes the defect states that so fast a quench leaves.", "photon_energy_ev": [4.2, 4.7, 5.2, 5.7, 6.2, 6.7, 7.2, 7.7, 8.2], "epsilon_2": [0.0, 0.0, 0.047, 0.561, 2.019, 3.8, 5.146, 5.906, 6.031]}, "notes_on_the_results": {"remarks": ["3 of the 6 melts showed Bragg peaks at first, and ended amorphous only when cooled again, faster.", "HSE06's highest filled and lowest empty levels at Γ, which may be a defect's, lie 4.96, 5.31, 4.83, 5.19 eV apart in the cells. It puts the six levels on each side of the gap 1.13 eV further apart, on average, than r²SCAN does.", "Tauc's line is fitted to the cells' mean r²SCAN spectrum of independent electrons, raised by that much, where α is 30,000 to 200,000 cm⁻¹. α first reaches 10,000 cm⁻¹ at 5.30 eV and 100,000 cm⁻¹ at 5.90 eV.", "The cells' own indices are 2.186, 2.156, 2.156, 2.200, and those cells' mean density is 6.136 g/cm³."]}, "run_times": ["melt and quench on the learned potential PET-MAD-S 1.6 (with VASP's single points, to correct its pressure), 6 runs (99 to 102 atoms): 4,863 to 7,827 s each on 4 vCPUs (AMD EPYC).", "r²SCAN+rVV10 relaxation in VASP, 6 runs (99 to 102 atoms): 268 to 1,756 s each on 16 vCPUs (AMD EPYC, Intel Xeon).", "r²SCAN response to a field in VASP, 4 runs (99 to 102 atoms): 1,008 to 2,651 s each on 16 vCPUs (AMD EPYC, Intel Xeon).", "r²SCAN+rVV10 force constants in VASP, 4 runs (99 to 102 atoms): 640 to 883 s each on 16 vCPUs (AMD EPYC).", "r²SCAN+rVV10 elastic constants in VASP, 6 runs (99 to 102 atoms): 757 to 1,436 s each on 16 vCPUs (AMD EPYC, Intel Xeon).", "HSE06 levels in VASP, 4 runs (99 to 102 atoms): 168 to 373 s each on 16 vCPUs (AMD EPYC, Intel Xeon).", "r²SCAN optical spectrum in VASP, 4 runs (99 to 102 atoms): 708 to 1,038 s each on 16 vCPUs (AMD EPYC)."]}